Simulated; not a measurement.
{"formula": "Na2ScInSe4", "space_group": "P2/m", "property": "refractive index and optical absorption", "method": {"name": "r²SCAN by independent particles, moved to HSE06's gap, without excitons, local fields, phonons or spin–orbit coupling", "program": "dft", "known_error": "In our tests on 54 crystals with direct gaps over 1.2 eV, it missed the refractive index measured below the gap by 3% on average, while Abbe numbers were about a quarter too high, and absorption near the edge was often only half the measured."}, "notes": ["The onsets share the error of HSE06's gap. In our tests on 150 semiconductors to which it gave 1 to 4 eV, HSE06 missed the measured gap by 0.3 eV on average, and was up to about 1 eV too narrow in ionic ones."], "caution": "Some of these results are doubtful; see the notes after them.", "values": {"refractive_index_at_long_wavelengths": 2.58, "electronic_permittivity": 6.65, "refractive_index_at_589_nm": 2.92, "refractive_index_at_589_nm_by_polarisation": {"nearly perpendicular to the ab plane": 2.65, "along b": 3.0, "at 6° from a": 3.11}, "birefringence_at_long_wavelengths": 0.232, "birefringence_at_589_nm": 0.456, "abbe_number": null, "onset_of_direct_absorption_at_1_per_μm_eV": 1.82, "onset_above_band_gap_eV": 0.33, "onset_of_direct_absorption_at_10_per_μm_eV": 2.7, "direct_absorption_at_589_nm_per_μm": 3.4, "efficiency_of_an_ideal_solar_cell_0.5_μm_thick_by_direct_absorption_percent": 20.3}, "structure": {"cell": {"a": 6.898, "b": 3.955, "c": 7.301, "beta": 108.6}, "sites": [["Na", "1a", 0, 0, 0], ["Na", "1e", 0.5, 0.5, 0], ["Sc", "1f", 0, 0.5, 0.5], ["In", "1g", 0.5, 0, 0.5], ["Se", "2m", 0.234, 0, 0.7219], ["Se", "2n", 0.2583, 0.5, 0.2795]], "relaxed_in": "r²SCAN", "starting_structure": "a calculated one from the Alexandria database"}, "ground_state": {"method": "r²SCAN", "program": "dft", "energy_above_hull_meV_per_atom": 17, "magnetic_order": "none"}, "notes_on_the_results": {"notes": ["Every transition is moved up by 0.38 eV, which makes the least direct gap 1.76 eV, as in HSE06. The band gap in HSE06 is 1.48 eV, and without phonons nothing is absorbed between the two.", "The transition across r²SCAN's least direct gap, at Γ, is allowed: its Kane energy 2|p|²/m is 2.97 eV, as a mean over polarisations. That is summed over the 2 transitions within about 0.03 eV of the lowest.", "Some polarisation reaches 1 per μm at 1.79 eV, and at 2.09 eV all of them do, a spread of 0.30 eV. The first polarisation lies along a and the last nearly perpendicular to the ab plane, 87° apart.", "Up to 9 eV, the mean ε₂, smoothed by 0.1 eV, has peaks of 5.7 at 3.6 eV and 9.7 at 5.9 eV.", "Light of 589 nm lies above the direct gap, so the index there is the real part of a complex one, which we haven't tested and which can change fast with the wavelength. The mean index rises by 0.1291 from 656 to 486 nm, for an Abbe number of 14.9, which doesn't count, since the crystal absorbs at or near those wavelengths.", "Sunlight (AM1.5G) offers 29.5 mA/cm² above the band gap of 1.48 eV, of which a film 500 nm thick on a mirror, with no reflection at its front, absorbs 18.8 by direct transitions. With only the radiative loss of a perfect absorber with that gap, a film's efficiency would be 20.3%.", "Spin–orbit coupling, which is left out, narrows the least direct gap by 0.14 eV, and may move the onsets by as much.", "The remaining notes are on the crystal's structure and ground state.", "At its size, the gap in r²SCAN is typically 20 to 40% too narrow, by our tests, and can be under half the real one."]}, "run_times": {"this_property": ["HSE06 single point with band energies, 2 runs (8 atoms, 80 k-points): 11 s (bands at 1 k-point) and 13 s (bands at 5 k-points) on 16 vCPUs (AMD EPYC).", "r²SCAN single point with independent-particle optics (8 atoms, 96 k-points, 48-point k-mesh for the optics, 94 bands, k·p interpolation between the k-points): 43 s on 4 vCPUs (AMD EPYC).", "r²SCAN single point with independent-particle optics (8 atoms, 96 k-points, 1 k-point for the optics, 18 empty bands): 13 s on 4 vCPUs (AMD EPYC).", "Together these used 10 vCPU-minutes."]}}